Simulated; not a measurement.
{"formula": "Ca3Cd2Tl", "space_group": "Cmmm", "property": "electric field gradients and quadrupole couplings", "method": {"name": "r²SCAN", "program": "dft", "known_error": "In our tests on 74 crystals, 83 quadrupole couplings of various elements lay typically 10% from the measured ones, and within 25% four times in five, though small ones can be far off."}, "notes": ["The gradients are for atoms at rest. Vzz is the tensor's principal value of largest size. A coupling is the size of eQVzz/h, for the isotope's tabulated quadrupole moment Q (Stone, IAEA, INDC(NDS)-0833, 2021). A site's number counts its element's sites in the structure's order.", "Spin–orbit coupling is left out, which can move the gradients at and beside Tl. In our tests it moved some heavy elements' by next to nothing, and Bi's in Bi₂Se₃ by over half.", "We haven't compared a gradient at Tl with measurement, so the known error doesn't cover it."], "caution": "Some of these results are doubtful; see the notes after them.", "values": {"sites": {"Ca1": {"Vzz_1e21_V_per_m2": 0.23, "asymmetry": 0.81, "Vzz_axis": "along b", "isotope": "43Ca", "quadrupole_coupling_size_MHz": 0.228, "highest_NQR_line_MHz": 0.046}, "Ca2": {"Vzz_1e21_V_per_m2": -0.16, "asymmetry": 0.16, "Vzz_axis": "along b", "isotope": "43Ca", "quadrupole_coupling_size_MHz": 0.157, "highest_NQR_line_MHz": 0.033}, "Cd": {"Vzz_1e21_V_per_m2": -1.89, "asymmetry": 0.15}, "Tl": {"Vzz_1e21_V_per_m2": 6.37, "asymmetry": 0.02}}}, "structure": {"cell": {"a": 5.401, "b": 16.225, "c": 3.839}, "sites": [["Ca", "2a", 0, 0, 0], ["Ca", "4i", 0, 0.3334, 0], ["Cd", "4j", 0, 0.1683, 0.5], ["Tl", "2c", 0.5, 0, 0.5]], "relaxed_in": "r²SCAN", "starting_structure": "a calculated one from the Alexandria database"}, "ground_state": {"method": "r²SCAN", "program": "dft", "energy_above_hull_meV_per_atom": 3, "magnetic_order": "none"}, "notes_on_the_results": {"notes": ["At Ca1, a coarser mesh of k-points changes the gradient by 7%.", "At Ca2, a coarser mesh of k-points changes the gradient by 5%.", "At Cd and Tl, a coarser mesh of k-points may change the gradient by up to a quarter, or by 0.04 × 10²¹ V/m² where it is small.", "Where the asymmetry is near 1, Vzz's sign and axis say little."]}, "run_times": {"this_property": ["r²SCAN single point with electric field gradients (6 atoms, 2,250 k-points): 18 s on 16 vCPUs (Intel Xeon).", "r²SCAN single point with electric field gradients (6 atoms, 1,056 k-points): 33 s on 4 vCPUs (Intel Xeon).", "Together these used 7.0 vCPU-minutes."]}}